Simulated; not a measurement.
{"formula": "Sc6Zn23Si", "space_group": "Fm-3m", "property": "orbital make-up of the electronic states", "method": {"name": "r²SCAN, with Löwdin's projections of the states", "program": "our DFT code", "known_error": "In our tests on 61 crystals, our DFT code and VASP agreed within 0.05 eV on a centre and 1 point on a share nine times in ten, but another choice of orbitals often changes a share by 10 to 60% of itself, and typically moves a centre by 0.1 eV, or by 0.3 for an early metal's d and 0.7 for a metal's p."}, "notes": ["Our DFT code projects the states on free atoms' orbitals, made orthogonal by Löwdin's method, and our own script averages over energy, so counts and shares are approximate.", "A shell's centre is the mean energy of the middle 80% of its filled states, over all its element's atoms, and its marks are the means around their 10% and 90% points. Its count includes its share of the bonds, so a formally empty shell has one too.", "In our tests against measurement (in arXiv:1505.05245 and arXiv:2007.11150), r²SCAN put the d states of Zn and Cd 1.6 to 3.2 eV too high.", "Energies are from the Fermi level, and states are counted down to −17 eV. A shell may have gaps between its marks, so its centre is a mean and needn't be a level. Weight in a distant band can pull a mark far out, and the centre too.", "Densities of states are of both spins, and are converged to about 5%, except beside narrow peaks and in dips. Those at the Fermi level are averaged over about 0.1 eV, so beside a steep edge they take in its tail.", "The d shell of Sc is wide enough to take in part of the neighbours' states, so its weight in the filled states and at the Fermi level can be too high."], "caution": "Some of these results are doubtful; see the notes after them.", "values": {"filled_shells": {"Sc 3d": {"electrons_per_atom": 2.3, "centre_eV": -1.73, "lower_mark_eV": -5.8, "upper_mark_eV": -0.3}, "Zn 3d": {"electrons_per_atom": 10.0, "centre_eV": -7.71, "lower_mark_eV": -8.4, "upper_mark_eV": -7.1}, "Si 3p": {"electrons_per_atom": 3.4, "centre_eV": -2.23, "lower_mark_eV": -4.3, "upper_mark_eV": -0.9}}, "states_at_the_fermi_level_per_eV_per_atom": 0.31, "mean_states_per_eV_per_atom_in_ranges_from_the_fermi_level": {"−1.5 to 0 eV": 0.4, "−0.3 to 0 eV": 0.37, "0 to 0.3 eV": 0.31, "0 to 1.5 eV": 0.37}, "shares_at_the_fermi_level_percent": {"Sc 3d": 49, "Zn 3d": 2, "Si 3p": 1, "the rest": 49}, "states_at_the_fermi_level_per_eV_per_atom_of_its_element": {"Sc 3d": 0.75, "Zn 3d": 0.007, "Si 3p": 0.1}}, "structure": {"cell": {"a": 12.308}, "sites": [["Sc", "24e", 0.2881, 0, 0], ["Zn", "4a", 0, 0, 0], ["Zn", "24d", 0, 0.25, 0.25], ["Zn", "32f", 0.1237, 0.1237, 0.1237], ["Zn", "32f", 0.3338, 0.3338, 0.3338], ["Si", "4b", 0.5, 0.5, 0.5]], "relaxed_in": "r²SCAN", "starting_structure": "a guess, made by putting other elements into another crystal's structure, and relaxing or resizing it with learned potentials"}, "ground_state": {"method": "r²SCAN", "program": "our DFT code", "energy_above_hull_meV_per_atom": 0, "magnetic_order": "none"}, "notes_on_the_results": {"notes": ["Within 1.5 eV of the Fermi level the density of states, per eV and atom and averaged over about 0.1 eV, is highest (0.55) at +1.15 eV. Within 1.5 eV of the Fermi level it is lowest (0.23) at +0.70 eV.", "The rest of the states lies in shells that aren't named, such as most elements' outer s, or in no orbital, as between the atoms. At the Fermi level it is so large that the named shells are a poor description. Most metals' empty p shells aren't projected on, so their neighbours' counts and shares take in part of that weight."]}, "run_times": {"this_property": ["Our DFT code, r²SCAN single point with density of states (30 atoms, 5×5×5 k-mesh, 10×10×10 k-mesh for the density of states): 61 s on 16 vCPUs (Intel Xeon)."]}}